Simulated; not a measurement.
{"formula": "ThTa2O7", "space_group": "C2/m", "property": "quasiparticle band gap", "method": {"name": "G₀W₀ from r²SCAN, without phonons or spin–orbit coupling, but for the values that name the coupling", "program": "dft", "known_error": "In our tests on two compounds of thorium, G₀W₀ from r²SCAN lay 0.3 to 1.0 eV above the measured optical gap."}, "notes": ["r²SCAN puts the empty f levels of Th among the d levels and mixes the two, which GW on fixed orbitals can't undo. Where those states form the conduction bottom, the gap can come out too wide. In our tests on eleven such crystals, a start from HSE06 gave from 0.7 eV less to 0.5 more than one from r²SCAN, and 0.2 less in the median, where in other wide gaps it gives 0.2 to 0.5 more.", "For the gap with spin–orbit coupling, each band edge is moved as the coupling moves it in r²SCAN.", "Excitons absorb light below this gap: by some tens of meV in a covalent semiconductor, by up to several tenths of an eV in an oxide, and by 1 to 4 eV where molecular ions or separate groups, such as NO₂⁻ or VO₄³⁻, hold them.", "The DFT code gives the quasiparticle levels, and our own scripts extrapolate them in plane waves and k-points and interpolate them onto a denser mesh of k-points.", "Coordinates of k are in the reciprocal axes of the conventional cell."], "values": {"band_gap_eV": 4.59, "gap_type": "direct, or nearly so", "valence_top_at": "zone-boundary point k = (1, 0, 0)", "conduction_bottom_at": "zone-boundary point k = (1, 0, 0)", "least_direct_gap_eV": 4.59, "numerical_error_eV": 0.1, "quasiparticle_weight_at_valence_top": 0.77, "quasiparticle_weight_at_conduction_bottom": 0.81, "gap_between_the_same_states_in_r²SCAN_eV": 3.22, "gap_between_the_same_states_with_bare_exchange_eV": 13.4, "band_gap_with_spin_orbit_eV": 4.57, "least_direct_gap_with_spin_orbit_eV": 4.57}, "structure": {"cell": {"a": 15.49, "b": 3.887, "c": 8.354, "beta": 96.01}, "sites": [["Th", "4i", 0.1877, 0, 0.1671], ["Ta", "4i", 0.3918, 0, 0.5198], ["Ta", "4i", 0.4289, 0, 0.1334], ["O", "4i", 0.0855, 0, 0.8891], ["O", "4i", 0.1069, 0, 0.4347], ["O", "4i", 0.3032, 0, 0.6651], ["O", "4i", 0.3051, 0, 0.0027], ["O", "4i", 0.3326, 0, 0.3073], ["O", "4i", 0.4435, 0, 0.8916], ["O", "4i", 0.4875, 0, 0.3587]], "relaxed_in": "r²SCAN", "starting_structure": "a calculated one from the Materials Project"}, "ground_state": {"method": "r²SCAN", "program": "dft", "energy_above_hull_meV_per_atom": 0, "band_gap_eV": 3.22, "band_gap_with_spin_orbit_eV": 3.21, "magnetic_order": "none"}, "notes_on_the_results": {"notes": ["Other k-points, in another valley or along a flat band, lie so near an edge in energy that whether the gap is direct is too close to tell. Taken at face value, the valence band is 0.04 eV lower at the zone-boundary point k = (0, 0, 0.5) than at the zone-boundary point k = (1, 0, 0), and the conduction band is 0.02 eV higher at Γ than at the zone-boundary point k = (1, 0, 0).", "On 25 k-points, with the screening and the empty bands cut off at 100 eV, G₀W₀'s gap is an unconverged 4.17 eV. Extrapolating the mesh, from 10 and 25 points, changes that by 0.00 eV. Extrapolating the basis, by runs with harder PAW files and cutoffs of up to 260 eV on a coarser mesh, and by a remainder that is fitted to higher cutoffs in small cells, changes it by +0.42 eV. An edge lies between the mesh's points, where the correction is interpolated. The numerical error is about ±0.10 eV, mostly from the basis.", "Spin–orbit coupling changes r²SCAN's gap by under 0.02 eV."]}, "run_times": {"this_property": ["G₀W₀@r²SCAN quasiparticle energies with their ground state, 3 runs (20 atoms): from 14 s (4 k-points, 648 bands, 100 eV screening cutoff) to 35 s (10 k-points, 648 bands, 100 eV screening cutoff) on 4 vCPUs (AMD EPYC), summing to 77 s.", "G₀W₀@r²SCAN quasiparticle energies with their ground state, 3 runs (20 atoms): from 27 s (25 k-points, 648 bands, 100 eV screening cutoff) to 93 s (4 k-points, 2,489 bands, 260 eV screening cutoff) on 16 vCPUs (AMD EPYC), summing to 2.5 min.", "r²SCAN single point with band energies (20 atoms, 48 k-points, bands at 10 k-points): 11 s on 4 vCPUs (AMD EPYC).", "r²SCAN+SOC single point with band energies (20 atoms, 48 k-points, with a search for the band edges over many further k-points): 39 s on 16 vCPUs (AMD EPYC).", "Together these used 56 vCPU-minutes."]}}